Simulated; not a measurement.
{"material": "amorphous As₈Se₆₄Te₂₈", "family": "selector and phase-change alloys", "design": {"base": "Se", "second": "Te", "second_percent": 28, "third": "As", "third_percent": 8, "fourth": null, "fourth_percent": 0}, "nominal_atomic_percent": {"As": 8.0, "Se": 64.0, "Te": 28.0}, "method": "One cell of this glass, which learned potentials quenched from the melt and DFT then relaxed. One cell's values scatter about the glass's. The melts were cooled under a load, which was chosen to bring six trial glasses near their measured densities. So fast a quench leaves more disorder than a real glass has, and the composition may really crystallise or unmix. VASP then calculated the cells in r²SCAN+rVV10 at one k-point, without spin. A cell counts as relaxed if no force is over 0.15 eV/Å. A learned potential proposes how the ions follow a strain or a field, and directions in which it slides are pinned. That can leave one cell's modulus a fifth too high. The moduli are Voigt's averages, an upper bound. Neighbours are counted within 0.4 Å of the sum of their covalent radii but not across four-membered rings, and their means are over the atoms. The mean bond length averages each kind of bond's median. The formation energy is from the elements' crystals and molecules, whose runs had their own cutoff and k-meshes, with no correction. The electrons' responses are plain r²SCAN's. The spectrum is of independent electrons on a finer mesh, with the empty bands raised by HSE06's shift. Tauc's line is fitted where α is 100,000 to 400,000 per cm. The index is at 1550 nm, from that spectrum alone. The index leaves out the defects' absorption, below the Tauc gap or under 0.25 eV in r²SCAN. A nearly gapless cell's index can be a fifth from the others'.", "check_against_measurements": {"summary": "Against measurements on chalcogenide films and glasses, this method's mean error, and its root-mean-square error in a change, were: density 3% low and 4% (32 cases, and 1 with no value); Young's modulus 14% low and 20% (32 cases); index 7% high and 11% (18 cases); dielectric constant κ 4% high and 24% (8 cases, and 2 with no value); Tauc gap 22% low and 29% (27 cases). Over amorphous materials of all sorts, they were 1% high and 2% for 50 bond lengths, and 1% high and 13% for 53 coordination numbers. Between like materials the Tauc gap did no better than predicting no change. There were too few cases to judge dielectric constant κ. No formation energy or thermal conductivity was compared.", "properties": {"density": {"bar": "met", "least_change_taken_as_resolved": "10%"}, "Young's modulus": {"bar": "missed, with an error in a change of 20%, against a bar of 13% and 44% for predicting no change", "least_change_taken_as_resolved": "22%"}, "refractive index": {"bar": "missed, with an error in a change of 11%, against a bar of 3.5% and 22% for predicting no change", "least_change_taken_as_resolved": "13%"}, "mean bond length": {"bar": "missed, with an error in a change of 2.7% among films, against a bar of 2% and 22% for predicting no change", "least_change_taken_as_resolved": "4%"}, "mean coordination number": {"bar": "missed, with an error in a change of 13% (15% among films), against a bar of 10% and 69% for predicting no change", "least_change_taken_as_resolved": "17%"}}, "failed": {"Tauc gap, between like materials": "an error in a change of 29%, against a bar of 9% and 24% for predicting no change"}}, "atoms_in_the_cell": {"As": 8, "Se": 64, "Te": 28}, "density_g_per_cm3": 4.643, "youngs_modulus_gpa": 13.478, "mean_coordination": 2.14, "mean_bond_length_angstrom": 2.506, "formation_energy_ev_per_atom": 0.084, "bulk_modulus_gpa": 12.229, "shear_modulus_gpa": 5.12, "failures": [], "structure_from_the_learned_potential": {"cubic_cell_side_angstrom": 14.68, "positions_angstrom": {"As": [[11.696, 10.147, 0.9], [3.216, 4.111, 5.054], [11.819, 3.926, 2.338], [0.344, 13.543, 8.985], [14.599, 2.86, 4.337], [0.659, 0.059, 12.733], [1.606, 11.21, 6.135], [2.988, 5.48, 12.091]], "Se": [[10.124, 1.72, 7.593], [12.596, 11.305, 7.569], [11.953, 1.531, 13.509], [11.831, 6.113, 1.272], [4.733, 0.736, 8.121], [13.722, 0.712, 3.618], [10.007, 12.831, 12.276], [4.698, 9.714, 8.631], [5.952, 13.934, 12.261], [10.379, 5.025, 12.646], [3.16, 6.883, 10.137], [12.395, 2.26, 7.794], [7.237, 0.306, 10.432], [0.976, 11.109, 14.237], [12.475, 12.42, 1.03], [7.995, 3.937, 1.776], [9.63, 8.907, 7.959], [3.699, 0.356, 1.469], [11.75, 4.455, 4.721], [11.608, 13.089, 8.662], [10.77, 7.785, 5.094], [6.799, 6.137, 1.022], [7.99, 14.625, 2.45], [13.976, 0.889, 14.519], [2.089, 5.972, 4.074], [11.921, 9.14, 8.43], [4.7, 12.111, 14.214], [5.229, 10.135, 6.354], [1.995, 4.307, 7.164], [12.763, 6.623, 4.728], [1.705, 13.155, 4.654], [7.258, 11.711, 4.54], [10.809, 13.512, 4.831], [2.206, 2.238, 3.953], [1.744, 7.358, 13.115], [13.845, 4.601, 12.507], [1.157, 1.087, 9.392], [1.073, 4.264, 11.107], [7.266, 8.088, 4.599], [8.581, 9.575, 9.98], [14.191, 3.737, 2.118], [13.116, 13.657, 10.435], [1.835, 13.281, 14.28], [4.834, 6.378, 2.208], [5.044, 13.38, 6.988], [5.216, 0.123, 4.849], [4.847, 13.545, 2.888], [14.606, 9.952, 5.003], [14.304, 14.051, 5.436], [5.889, 9.388, 11.973], [12.928, 7.879, 12.524], [6.335, 6.169, 11.752], [9.622, 1.555, 2.118], [3.299, 5.044, 0.939], [1.884, 12.335, 10.456], [0.493, 9.245, 8.691], [6.548, 3.265, 3.473], [6.933, 0.256, 14.138], [2.518, 1.252, 7.481], [3.266, 9.806, 5.102], [1.424, 6.368, 0.563], [13.672, 8.936, 1.64], [9.863, 6.138, 14.644], [2.424, 1.706, 13.231]], "Te": [[1.413, 6.731, 6.515], [5.445, 1.998, 0.606], [8.387, 3.036, 9.559], [12.281, 4.67, 8.811], [7.582, 4.089, 5.667], [0.635, 6.761, 9.528], [5.835, 6.334, 5.993], [9.052, 5.616, 8.69], [9.87, 2.035, 4.897], [4.06, 2.548, 11.299], [5.211, 12.001, 9.607], [0.479, 10.812, 2.487], [8.946, 10.761, 2.91], [8.276, 14.143, 5.049], [6.685, 3.681, 11.948], [11.046, 6.91, 11.007], [6.331, 6.366, 8.925], [3.592, 9.96, 13.285], [12.015, 10.207, 12.947], [9.057, 6.862, 3.336], [0.395, 10.347, 11.015], [9.664, 0.562, 11.406], [7.118, 11.535, 0.344], [10.204, 13.228, 0.13], [10.999, 10.939, 4.755], [12.553, 2.835, 11.194], [7.325, 8.981, 14.002], [8.053, 11.98, 9.462]]}}, "structure_relaxed_by_dft": {"cubic_cell_side_angstrom": 14.888, "positions_angstrom": {"As": [[12.536, 9.843, 0.607], [2.867, 4.61, 5.001], [11.863, 4.201, 2.564], [0.668, 13.504, 8.904], [14.651, 2.641, 4.234], [0.597, 0.366, 12.576], [1.644, 11.288, 6.052], [3.029, 5.315, 11.844]], "Se": [[10.206, 1.32, 7.697], [12.953, 11.008, 7.337], [12.277, 2.073, 14.1], [12.066, 6.374, 1.548], [3.834, 2.097, 7.485], [14.11, 0.452, 3.298], [11.217, 13.461, 12.831], [5.102, 10.333, 8.961], [5.694, 14.302, 12.743], [10.675, 5.049, 13.26], [3.413, 6.756, 9.96], [12.531, 1.614, 7.799], [7.264, 0.282, 11.236], [1.101, 11.854, 14.199], [12.841, 12.106, 1.318], [7.992, 3.555, 1.75], [10.065, 8.976, 8.677], [3.163, 14.626, 2.215], [11.953, 4.729, 4.976], [12.253, 13.078, 8.269], [10.267, 7.793, 5.284], [6.737, 6.195, 1.107], [8.133, 14.667, 2.546], [14.023, 0.597, 14.499], [1.831, 6.479, 3.89], [12.386, 9.401, 8.942], [4.843, 12.068, 0.32], [5.446, 10.859, 6.615], [1.338, 4.72, 6.889], [12.488, 7.004, 5.067], [1.802, 13.344, 4.776], [7.469, 11.819, 4.223], [11.183, 13.307, 4.754], [2.152, 2.572, 3.902], [2.053, 7.181, 13.153], [14.161, 4.76, 12.139], [0.817, 0.998, 9.238], [0.922, 4.489, 10.498], [6.963, 8.245, 4.395], [9.058, 9.824, 10.683], [14.201, 3.755, 2.16], [13.576, 13.13, 10.212], [2.001, 13.996, 14.11], [4.723, 6.6, 2.307], [4.954, 0.055, 7.245], [5.664, 0.287, 4.991], [4.792, 13.544, 3.534], [0.286, 9.945, 4.606], [14.384, 13.998, 5.184], [5.771, 9.03, 12.897], [13.113, 7.875, 12.193], [5.763, 5.732, 12.335], [9.508, 1.562, 2.051], [3.435, 5.007, 1.07], [2.366, 12.955, 10.56], [1.244, 9.763, 8.903], [6.567, 3.182, 3.529], [6.389, 0.47, 14.796], [1.601, 1.503, 7.059], [3.641, 10.077, 5.377], [1.524, 5.996, 0.224], [14.783, 8.998, 1.147], [10.111, 6.442, 0.252], [2.057, 2.252, 13.06]], "Te": [[1.336, 7.27, 6.407], [4.48, 1.622, 1.082], [7.283, 3.01, 9.483], [12.724, 4.026, 8.579], [7.843, 3.97, 5.627], [0.878, 7.212, 9.573], [5.78, 6.562, 5.969], [8.679, 5.347, 8.97], [9.925, 1.989, 5.196], [3.749, 2.305, 11.103], [5.847, 12.566, 9.878], [0.995, 10.994, 2.246], [9.201, 10.808, 2.688], [8.785, 14.026, 5.059], [6.342, 3.346, 12.145], [10.881, 6.805, 11.434], [6.783, 7.269, 8.432], [3.674, 10.085, 14.027], [12.816, 10.3, 12.899], [8.67, 6.902, 3.106], [1.666, 10.596, 11.281], [10.191, 0.844, 12.797], [7.338, 11.794, 14.746], [10.534, 12.734, 0.399], [10.882, 10.522, 4.89], [12.509, 3.014, 11.218], [7.254, 8.986, 0.084], [8.58, 12.295, 10.595]]}}, "run_times": ["melt and quench on a learned NEP in LAMMPS, and an anneal on PET-MAD-S 1.6, 6 runs (100 atoms): 993 to 1,330 s each on 4 vCPUs (AMD EPYC).", "r²SCAN+rVV10 relaxation in VASP, 6 runs (100 atoms): 1,251 to 3,850 s each on 16 vCPUs (AMD EPYC, Intel Xeon).", "r²SCAN response to a field in VASP, 3 runs (100 atoms): 1,347 to 4,641 s each on 16 vCPUs (AMD EPYC, Intel Xeon).", "r²SCAN+rVV10 force constants in VASP, 2 runs (100 atoms): 668 to 1,861 s each on 16 vCPUs (AMD EPYC, Intel Xeon).", "r²SCAN+rVV10 elastic constants in VASP, 6 runs (100 atoms): 1,177 to 2,296 s each on 16 vCPUs (AMD EPYC, Intel Xeon).", "HSE06 levels in VASP, 4 runs (100 atoms): 193 to 360 s each on 16 vCPUs (AMD EPYC).", "r²SCAN optical spectrum in VASP, 4 runs (100 atoms): 419 to 1,441 s each on 16 vCPUs (AMD EPYC, Intel Xeon).", "r²SCAN+rVV10 force constants in VASP, with no result: 606 s on 16 vCPUs (Intel Xeon).", "r²SCAN response to a field in VASP, with no result: 138 s on 16 vCPUs (AMD EPYC)."]}